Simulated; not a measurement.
{"material": "amorphous SiO₂/largely crystalline HfO₂ with an oxide layer of Be, at 10.9×10¹⁴ cations/cm²", "family": "thinner and thicker dipole layers between amorphous silica and largely crystalline hafnia", "design": {"dopant": "Be", "codopant": null, "share": 50, "cations": 12}, "added_cations_1e14_per_cm2": {"Be": 10.88}, "method": "Learned potentials made this structure. NEP89 quenched the two films, and PET-MAD relaxed them, and then, with every mass set to 25 u, melted the middle of the stack at 5000 K, held it at 3200 K for 4.5 ps, cooled it to 1400 K in 9 ps and then to 100 K, and relaxed it. r²SCAN at 500 eV (PAW, Γ point, dipole correction) then relaxed it for up to 12 steps, towards 0.12 eV/Å. Atoms tagged 0 stayed where the potentials put them, and those tagged 2 moved as one body. The undoped stacks' and crystalline oxides' values were calculated beforehand in the DFT code, with the same PAW files. A threshold shift is the vacuum step of a blank, which is the same stack with a layer of HfO₂, less this stack's. The blank's layer has as many cations as this one. What HSE06 adds to the blank is taken from a blank with eight. No cell was tested for whether bonds still join the silica to the hafnia.", "check_against_measurements": "At this dose the method failed its check. With La, Al and Y, mean shifts from the blank were 0.37 V off, where predicting no shift gives 0.29, though the three came out in the measured order. From the stack with no layer, which wasn't the check's zero, they were 0.20 V off. The measured values were interpolated or scaled from other doses, and the other elements and quantities are unchecked at this one. No measured shift was compared for Be.", "limits": "There is no silicon channel, gate metal or fixed charge, and the layer was put at the interface by hand. The potentials have no explicit long-range electrostatics. PET-MAD's energies favour large dipoles more than r²SCAN's do, so it probably exaggerates differences between layers. The slab's free faces can set its gap. The melt's height is fixed by an assumed volume for each oxide, which the added thickness mostly repeats.", "note": "This is one small glass. Its step scatters from glass to glass by 0.6 to 1.2 V, depending on the layer, so only the mean of many is a prediction. A state's shares are as the DFT code divides it among the atoms, and another division would give other shares.", "zero_of_the_shifts": "The blank only adds HfO₂ to HfO₂, which should shift nothing, yet its vacuum step lies 0.41 ± 0.05 V from that of the stack with no layer, for an unknown cause. So the zero of these shifts is unsure by about that much, and those from the blank were mostly more negative than the measured ones. This layer's mean shift is negative from the blank and positive from the stack with no layer, so the calculation doesn't show which way it moves a threshold.", "threshold_shift_of_all_cells_V": {"mean": -0.054, "standard_error": 0.084, "cells": 128, "mean_from_the_stack_with_no_layer": 0.356}, "r2SCAN": {"vacuum_step_hafnia_less_silica_eV": -0.627, "slab_gap_eV": 4.062, "highest_filled_state_shares": {"O": 0.95, "Si": 0.0, "Hf": 0.04, "Be": 0.01}, "lowest_empty_state_shares": {"O": 0.56, "Si": 0.41, "Hf": 0.0, "Be": 0.03}, "threshold_shift_V": -1.15, "largest_force_left_eV_per_angstrom": 0.109, "dopants": {"Be": {"effective_coordination_number": 3.38, "oxygen_bond_angstrom": 1.592, "share_of_its_oxygens_on_Si": 0.44, "share_of_its_oxygens_on_Hf": 0.66}}, "Si_O_Si_bridges": 39, "oxygens_on_one_Si": 17, "O_O_bonds": 0}, "structure_from_the_learned_potentials": {"cell_angstrom": [10.5, 10.5, 28.0], "elements": "O O O Si O O Si Si O O O O O O Si O O Si Si O O O Si O O Si Si Si Si O O O Si Si O O O O O O O O O Si O Si O O O O O O Si Si Si O Si O Si O Si O O Si O Si Si O O O O O O O Hf O O O Hf O O O Hf O O O O Hf Hf Hf O Hf Hf Hf O Hf Hf O Hf O Hf Hf O O O Hf Hf O O O O O Hf O O O Hf O O O Hf Hf O Hf O Hf Hf O O O O O O O O O Hf O O O O O O O Be O Be Be Be O Be O Be O Be O O O O Be O Be O Be O Be O Be", "tags": "001010111011001110000110000011110101011110001100110011000111111100001100212122211211121222112121112111212212211112122212222121111112221122221212111111111111111111111111", "positions_angstrom": [[1.993, 1.491, 8.761], [4.124, 2.274, 7.364], [0.778, 1.094, 13.562], [9.264, 4.665, 5.84], [8.987, 8.918, 10.02], [5.684, 2.677, 5.333], [5.147, 9.679, 9.292], [3.709, 4.955, 10.624], [5.735, 8.392, 9.896], [8.797, 4.752, 7.394], [6.349, 6.286, 18.18], [0.529, 5.776, 9.558], [2.145, 7.383, 7.824], [10.11, 0.345, 8.516], [3.927, 3.935, 13.479], [5.915, 8.956, 14.721], [3.381, 3.714, 9.593], [0.971, 0.713, 7.754], [4.201, 2.12, 5.758], [4.209, 0.537, 5.396], [8.827, 8.846, 5.849], [4.304, 4.278, 11.97], [8.725, 10.256, 9.108], [0.707, 1.694, 6.471], [6.186, 9.282, 5.829], [2.077, 8.446, 6.592], [9.853, 7.606, 6.159], [4.667, 9.713, 6.217], [4.532, 0.26, 11.933], [10.294, 9.647, 12.126], [6.606, 4.619, 8.863], [8.763, 3.308, 9.649], [0.854, 7.152, 8.789], [8.737, 2.127, 10.745], [7.365, 2.613, 7.463], [4.854, 5.996, 10.177], [4.688, 10.034, 7.806], [4.632, 9.238, 12.389], [10.453, 7.097, 11.725], [0.994, 8.406, 9.85], [2.997, 0.668, 12.232], [10.065, 7.369, 7.786], [2.804, 2.816, 5.185], [7.881, 3.848, 8.381], [4.719, 0.339, 10.292], [7.161, 1.449, 13.152], [1.689, 9.894, 7.196], [1.978, 3.761, 7.462], [0.478, 4.579, 12.126], [3.608, 7.802, 14.357], [3.549, 8.567, 5.916], [7.71, 10.076, 7.853], [2.403, 1.278, 13.615], [0.828, 5.795, 11.17], [2.926, 2.761, 8.331], [8.186, 3.61, 5.167], [1.425, 3.113, 6.077], [2.986, 5.048, 14.308], [2.97, 7.957, 15.827], [7.865, 10.46, 13.209], [4.979, 8.23, 13.606], [10.201, 1.687, 11.186], [5.614, 1.172, 12.687], [10.285, 8.514, 10.931], [9.304, 6.249, 5.423], [7.235, 2.443, 5.841], [7.643, 9.903, 6.242], [7.726, 0.898, 5.55], [7.987, 0.826, 10.056], [2.458, 5.889, 11.117], [0.268, 4.088, 5.506], [0.856, 7.983, 5.608], [8.152, 4.824, 22.781], [9.764, 3.238, 14.34], [1.608, 3.072, 22.405], [7.107, 6.198, 11.114], [8.15, 1.325, 22.776], [0.136, 10.073, 21.02], [9.523, 8.322, 21.306], [9.575, 1.336, 19.074], [3.8, 9.057, 16.692], [0.134, 3.074, 21.018], [2.551, 6.493, 18.784], [2.154, 2.542, 18.249], [6.78, 4.038, 16.216], [2.859, 10.08, 20.822], [3.969, 8.166, 19.251], [1.609, 10.073, 22.407], [1.609, 6.571, 22.401], [6.859, 6.572, 22.409], [1.346, 2.662, 15.679], [8.532, 4.591, 15.362], [4.275, 8.324, 21.303], [8.448, 9.988, 18.181], [2.903, 8.325, 22.773], [0.347, 2.0, 17.429], [5.45, 4.62, 17.722], [1.416, 0.119, 17.492], [6.855, 3.072, 22.406], [5.29, 1.624, 16.134], [8.161, 2.95, 18.659], [9.898, 7.563, 15.503], [0.46, 1.324, 22.833], [4.181, 0.656, 18.119], [2.903, 4.822, 22.771], [9.522, 1.323, 21.306], [3.339, 1.95, 16.632], [5.712, 8.326, 22.833], [5.385, 3.072, 21.015], [9.772, 8.993, 16.924], [3.838, 3.949, 16.563], [3.927, 4.829, 19.149], [2.904, 9.731, 18.69], [2.861, 6.574, 20.817], [1.527, 8.202, 18.297], [5.387, 6.574, 21.019], [4.27, 1.322, 21.306], [0.462, 4.825, 22.831], [0.107, 5.734, 14.924], [8.11, 10.073, 20.822], [6.858, 10.073, 22.405], [9.521, 4.823, 21.306], [8.153, 8.323, 22.779], [0.94, 4.217, 14.005], [0.462, 8.32, 22.832], [8.204, 6.57, 18.662], [5.648, 10.186, 16.698], [9.441, 3.436, 17.142], [9.103, 8.294, 19.228], [8.746, 6.361, 16.63], [6.63, 9.312, 18.177], [8.109, 6.573, 20.823], [0.137, 6.572, 21.011], [5.71, 4.823, 22.83], [6.249, 3.276, 18.761], [1.425, 4.968, 18.996], [4.274, 4.822, 21.301], [5.709, 1.322, 22.832], [2.856, 3.068, 20.818], [2.901, 1.324, 22.781], [8.948, 4.841, 19.219], [8.107, 3.076, 20.821], [7.592, 10.124, 15.92], [5.389, 10.074, 21.013], [0.173, 0.712, 12.169], [7.621, 1.324, 17.505], [0.822, 9.153, 17.16], [5.774, 7.128, 11.039], [7.462, 9.388, 14.572], [7.791, 5.526, 13.858], [2.42, 3.763, 19.223], [7.362, 2.004, 14.673], [8.156, 1.118, 15.943], [3.118, 6.482, 16.622], [0.003, 1.882, 14.83], [5.176, 3.436, 14.239], [7.815, 2.438, 12.056], [2.618, 2.892, 13.345], [1.375, 8.32, 15.722], [6.352, 5.449, 10.024], [9.761, 1.086, 15.91], [7.033, 6.099, 12.667], [3.09, 0.775, 14.946], [6.076, 2.794, 15.33], [8.777, 8.452, 14.139], [3.257, 5.145, 15.824], [5.682, 7.05, 12.766], [9.062, 9.524, 13.1]]}, "structure_after_r2SCAN": {"cell_angstrom": [10.5, 10.5, 28.0], "elements": "O O O Si O O Si Si O O O O O O Si O O Si Si O O O Si O O Si Si Si Si O O O Si Si O O O O O O O O O Si O Si O O O O O O Si Si Si O Si O Si O Si O O Si O Si Si O O O O O O O Hf O O O Hf O O O Hf O O O O Hf Hf Hf O Hf Hf Hf O Hf Hf O Hf O Hf Hf O O O Hf Hf O O O O O Hf O O O Hf O O O Hf Hf O Hf O Hf Hf O O O O O O O O O Hf O O O O O O O Be O Be Be Be O Be O Be O Be O O O O Be O Be O Be O Be O Be", "tags": "001010111011001110000110000011110101011110001100110011000111111100001100212122211211121222112121112111212212211112122212222121111112221122221212111111111111111111111111", "positions_angstrom": [[1.993, 1.491, 8.761], [4.124, 2.274, 7.364], [0.606, 1.112, 13.578], [9.264, 4.665, 5.84], [8.948, 8.908, 9.991], [5.684, 2.677, 5.333], [5.059, 9.699, 9.316], [3.65, 4.972, 10.608], [5.657, 8.429, 9.941], [8.797, 4.752, 7.394], [6.08, 6.367, 18.096], [0.49, 5.771, 9.531], [2.145, 7.383, 7.824], [10.11, 0.345, 8.516], [3.748, 3.982, 13.476], [5.721, 9.024, 14.678], [3.377, 3.717, 9.58], [0.971, 0.713, 7.754], [4.201, 2.12, 5.758], [4.209, 0.537, 5.396], [8.827, 8.846, 5.849], [4.166, 4.286, 11.97], [8.715, 10.263, 9.1], [0.707, 1.694, 6.471], [6.186, 9.282, 5.829], [2.077, 8.446, 6.592], [9.853, 7.606, 6.159], [4.667, 9.713, 6.217], [4.354, 0.306, 11.918], [10.161, 9.631, 12.13], [6.617, 4.634, 8.875], [8.748, 3.294, 9.643], [0.854, 7.152, 8.789], [8.66, 2.126, 10.745], [7.365, 2.613, 7.463], [4.812, 5.996, 10.172], [4.688, 10.034, 7.806], [4.429, 9.282, 12.365], [10.383, 7.081, 11.697], [0.958, 8.407, 9.861], [2.818, 0.719, 12.209], [10.065, 7.369, 7.786], [2.804, 2.816, 5.185], [7.881, 3.848, 8.381], [4.567, 0.363, 10.278], [7.0, 1.494, 13.117], [1.689, 9.894, 7.196], [1.978, 3.761, 7.462], [0.415, 4.571, 12.095], [3.435, 7.818, 14.314], [3.549, 8.567, 5.916], [7.71, 10.076, 7.853], [2.229, 1.306, 13.609], [0.769, 5.784, 11.145], [2.926, 2.761, 8.331], [8.186, 3.61, 5.167], [1.425, 3.113, 6.077], [2.797, 5.103, 14.265], [2.753, 8.001, 15.769], [7.709, 10.51, 13.179], [4.801, 8.273, 13.572], [10.11, 1.677, 11.208], [5.45, 1.216, 12.651], [10.225, 8.503, 10.924], [9.304, 6.249, 5.423], [7.235, 2.443, 5.841], [7.643, 9.903, 6.242], [7.726, 0.898, 5.55], [7.944, 0.818, 10.038], [2.397, 5.92, 11.071], [0.268, 4.088, 5.506], [0.856, 7.983, 5.608], [7.813, 4.914, 22.739], [9.564, 3.269, 14.31], [1.269, 3.161, 22.363], [7.041, 6.252, 11.123], [7.811, 1.414, 22.734], [-0.202, 10.162, 20.977], [9.184, 8.411, 21.264], [9.292, 1.416, 19.032], [3.571, 9.098, 16.637], [-0.204, 3.163, 20.975], [2.252, 6.553, 18.738], [1.918, 2.591, 18.226], [6.572, 4.084, 16.224], [2.52, 10.169, 20.779], [3.662, 8.236, 19.21], [1.27, 10.162, 22.365], [1.27, 6.66, 22.358], [6.52, 6.661, 22.366], [1.134, 2.684, 15.656], [8.339, 4.618, 15.383], [3.936, 8.414, 21.261], [8.208, 10.062, 18.065], [2.564, 8.414, 22.731], [0.102, 2.057, 17.432], [5.176, 4.7, 17.686], [1.15, 0.175, 17.427], [6.516, 3.161, 22.363], [5.062, 1.69, 16.096], [7.867, 3.035, 18.612], [9.689, 7.576, 15.455], [0.121, 1.413, 22.791], [3.923, 0.691, 18.058], [2.564, 4.911, 22.729], [9.184, 1.412, 21.263], [3.1, 2.006, 16.594], [5.373, 8.416, 22.791], [5.046, 3.161, 20.973], [9.546, 9.017, 16.834], [3.583, 4.005, 16.517], [3.642, 4.909, 19.101], [2.621, 9.797, 18.643], [2.522, 6.663, 20.775], [1.261, 8.26, 18.207], [5.048, 6.664, 20.976], [3.931, 1.411, 21.263], [0.123, 4.915, 22.789], [-0.045, 5.747, 14.939], [7.772, 10.162, 20.78], [6.519, 10.162, 22.363], [9.182, 4.912, 21.264], [7.814, 8.412, 22.737], [0.747, 4.222, 14.01], [0.123, 8.409, 22.79], [7.915, 6.666, 18.618], [5.397, 10.238, 16.648], [9.215, 3.5, 17.118], [8.813, 8.392, 19.163], [8.528, 6.405, 16.6], [6.391, 9.381, 18.115], [7.77, 6.662, 20.781], [-0.202, 6.661, 20.969], [5.372, 4.912, 22.788], [5.953, 3.358, 18.73], [1.134, 5.02, 18.931], [3.935, 4.912, 21.259], [5.37, 1.411, 22.79], [2.517, 3.158, 20.776], [2.562, 1.414, 22.739], [8.634, 4.928, 19.162], [7.768, 3.166, 20.779], [7.382, 10.189, 15.887], [5.05, 10.163, 20.97], [0.045, 0.691, 12.194], [7.365, 1.414, 17.443], [0.586, 9.209, 17.062], [5.694, 7.154, 11.036], [7.274, 9.436, 14.547], [7.654, 5.586, 13.864], [2.142, 3.835, 19.182], [7.158, 2.06, 14.637], [7.921, 1.192, 15.905], [2.88, 6.537, 16.576], [-0.199, 1.914, 14.826], [5.006, 3.512, 14.236], [7.682, 2.454, 12.01], [2.46, 2.916, 13.361], [1.164, 8.372, 15.629], [6.33, 5.485, 10.02], [9.521, 1.151, 15.901], [6.931, 6.181, 12.673], [2.915, 0.781, 14.928], [5.873, 2.846, 15.325], [8.554, 8.473, 14.097], [3.033, 5.213, 15.78], [5.563, 7.119, 12.742], [8.874, 9.53, 13.055]]}, "run_times": ["melt and quench of 2 cells with the learned potential PET-MAD, 64 runs (168 atoms): 2,757 to 4,748 s each on 4 vCPUs (AMD EPYC, Intel Xeon).", "r²SCAN relaxation, 128 runs (168 atoms): 110 to 756 s each on 16 vCPUs (AMD EPYC, Intel Xeon).", "HSE06 single point, 4 runs (168 atoms): 396 to 638 s each on 16 vCPUs (AMD EPYC, Intel Xeon)."]}